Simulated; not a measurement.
{"formula": "Er2HfS5", "space_group": "Pnma", "property": "point defect", "of": {"defect": "F on S's site", "site": ["S", "8d", 0.0956, 0.036, 0.6598]}, "method": {"name": "r²SCAN supercell at one k-point, searched from several starting structures in PBEsol, corrected for its size, and set against HSE06's band edges", "program": "VASP 6.6.1, with our DFT code for the band edges and the permittivity, and pydefect 0.10.1 for the correction"}, "notes": ["Only the nearest neighbours are listed, so longer bonds may be left out.", "The remaining notes are on the crystal's structure and ground state.", "Er is calculated as trivalent, with its 4f electrons held in the core, so their moment and levels are left out. Its PAW file is pslibrary's, regenerated with an added f projector that was set by agreement with VASP.", "The gap in r²SCAN is typically 20 to 30% too narrow, by our tests.", "The ground state's values with spin–orbit coupling are our DFT code's without it, plus the changes that VASP finds in r²SCAN, since our DFT code can't add it with our PAW files that hold 4f electrons in the core."], "caution": "Some of these results are doubtful; see the notes after them.", "structure": {"cell": {"a": 11.498, "b": 7.657, "c": 7.207}, "sites": [["Er", "8d", 0.1793, 0.003, 0.0191], ["Hf", "4c", 0.4951, 0.25, 0.0757], ["S", "4c", 0.2078, 0.25, 0.3081], ["S", "4c", 0.3193, 0.25, 0.8299], ["S", "4c", 0.497, 0.25, 0.4485], ["S", "8d", 0.0956, 0.036, 0.6598]], "relaxed_in": "r²SCAN", "starting_structure": "a calculated one from the Materials Project"}, "values": {"host_band_gap_eV": 2.08, "stable_charges": [1, 0], "transition_levels": [{"charges": "+1/0", "above_valence_band_eV": 2.05, "below_conduction_band_eV": 0.03, "kind": "shallow donor"}], "formation_energy_with_fermi_level_at_valence_band_top_eV": {"+1": -0.89, "0": 1.15}, "formation_energy_with_fermi_level_in_mid_gap_eV": 0.15, "growth_for_these_energies": {"favours_the_defect": "most", "chemical_potentials_from_elements_at_0_K_eV": {"F": -5.04, "S": -1.93}, "in_equilibrium_with": ["the phases into which the crystal would decompose, in its place", "solid Er₂S₃ (structure by analogy)", "solid HfS₂ from the Materials Project", "solid ErSF from the Materials Project", "solid ErHf₄S₈ (structure by analogy)"]}}, "ground_state": {"method": "r²SCAN", "program": "our DFT code", "energy_above_hull_meV_per_atom": 25, "magnetic_order_without_4f_moments": "none"}, "notes_on_the_results": {"notes": ["Charges from +1 to −1 were calculated, in a supercell of 64 atoms whose images lie 10.5 Å apart. There, at one mean-value k-point, away from Γ, VASP relaxed twelve defect structures with PBEsol, and then, with r²SCAN, the best at each charge that the defect held. A relaxation stops, often at its first step in the second functional, once it is predicted to gain under 4 meV more in the first or 8 meV in the second, and that gain is counted. One that runs out of steps may have up to 50 meV left. The size correction (after Kumagai and Oba) uses a static permittivity of 16.8 to 19.1 by axis. Of three sites it is on the one that is lowest at a charge of +1, by 0.34 and 0.35 eV in PBEsol. Its other charges were started only there, and on another site its levels may differ. Of the four sites that S has, only three were calculated.", "Aligned by the mean electrostatic potential, HSE06's valence-band top lies 0.35 eV below r²SCAN's, and its conduction-band bottom 0.12 eV above r²SCAN's, whose gap is 1.60 eV with the supercell's settings. These values leave out spin–orbit coupling, which narrows the ground state's gap by 0.05 eV. The 4f electrons of Er are held in the core, so any band edge, level or trapping that they would bring is left out. Unless it is said below, a deep level stays put while those edges move, so its depth changes by that edge's shift.", "The level (+1/0) is shallow: no deeper state of its electron was found by a search that began in PBEsol, and a hydrogen-like model with a calculated band mass of 0.7 free-electron masses binds it by roughly 0.03 eV.", "At a charge of +1, it has 1 Hf at 2.07 Å and 1 Er at 2.64 Å, where S had 2 Hf at 2.50 to 2.63 Å and 2 Er at 2.78 Å (of which 1 Er is now 3.07 Å away and 1 Hf is now 2.96 Å away), and lies 0.4 Å off the site.", "These energies put the crystal 25 meV per atom above its competing phases of other formulas, which is within the functional's error, so it is taken as level with them, which narrows the chemical potentials' range or fixes them.", "At a charge of −1 the extra electrons spread widely from each of the search's usual starting structures that settled in PBEsol, whose conduction band lies too low. So four distorted starting structures were relaxed again at a k-point where that band lies 0.36 eV higher. None gave a settled structure with those electrons localised in the gap. A DX centre isn't ruled out.", "F₂ is taken as no richer than at 1000 K and 1 bar, and all else is at 0 K. With the Fermi level less than 0.89 eV above the valence-band top its energy is below zero, so it would form until it had pushed the Fermi level back."], "on_the_method": {"known_error": "Twenty donors' levels were 0.15 eV from measured ones on average, but the seven deeper than 0.1 eV were 0.4 off and the worst 1.4; formation energies were 0.5 eV off for Schottky and Frenkel pairs, nearly all in halides, and a like calculation of neutral oxygen vacancies was 0.8 eV off."}}, "run_times": {"this_property": ["Our DFT code, r²SCAN single point (32 atoms, 18 k-points): 33 s on 4 vCPUs (Intel Xeon).", "Our DFT code, HSE06 single point (32 atoms, 18 k-points): 3.0 min on 32 vCPUs (Intel Xeon).", "Our DFT code, r²SCAN single point with band energies (32 atoms, 32 k-points, bands at 4 k-points): 16 s on 16 vCPUs (AMD EPYC).", "Our DFT code, r²SCAN DFPT Γ-point phonons, permittivity and Born charges with their ground state (32 atoms, 24 k-points, 144-point k-mesh for the field's response in a reduced basis): 31 min on 16 vCPUs (AMD EPYC).", "pydefect, finite-size charge corrections, 11 runs: 2 to 3 s each on 4 vCPUs, summing to 29 s.", "Its runs, timed or not, include those on the perfect crystal, and any on an element, but not those behind its hull of competing phases."]}}